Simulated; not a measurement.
{"formula": "MgMn(CO3)2", "space_group": "R-3", "property": "relaxed structure and formation energy", "method": {"name": "r²SCAN+U (U = 1.7 eV on Mn)", "program": "dft", "known_error": "On oxides and halides with a U in our tests, it missed measured formation enthalpies by 0.03 eV per atom and volumes by 1% on average. Its competing phases and elements may have used one too. Put on one zero, their energies agreed within 0.13 meV per atom in nine of ten, but about one magnetic run in fifty ended in another state."}, "notes": ["A learned potential took the relaxation's first steps, and DFT finished it. No distortion of lower symmetry was looked for, except any that an order of spins or orbitals brings, so the crystal may be unstable against one.", "The hull is built from a list of measured and predicted phases of these elements, in the same method. Most of those were relaxed by a learned potential and then loosely by DFT, which in a few left the potential's cell as it was.", "The energies of the metals with a U, and of O₂, F₂ and Cl₂, each have a shift that is fitted to measured formation enthalpies.", "Our list of phases has no other structure of this formula, so none was compared.", "The relaxed crystal is itself among the listed phases, one from the Materials Project.", "Its gap is called direct or indirect in the zone of the magnetic cell, which is twice as large as the crystal's primitive cell and folds its bands.", "In our tests on oxides of divalent Mn or Ni, the gap in r²SCAN with a U was mostly too narrow, by up to 1.8 eV.", "r²SCAN+U can choose the wrong magnetic order, or give one to a crystal that really has none."], "values": {"formation_energy_eV_per_atom": -2.078, "energy_above_hull_meV_per_atom": 0, "band_gap_eV": 4.51, "gap_is_direct": false, "least_direct_gap_eV": 4.59, "density_g_per_cm3": 3.38, "volume_Å3_per_atom": 9.79, "magnetic_order": "antiferromagnetic", "kind_of_order_is_decided_in_this_method": true, "net_moment_μB_per_formula_unit": 0.0, "dimensions_of_bonding": 3, "is_polar": false, "nearest_neighbours_Å": {"C–O": 1.29, "Mg–O": 2.09, "Mn–O": 2.21}, "neighbours": {"Mg": "6 O at 2.09 Å [MgO₆ octahedron]", "Mn": "6 O at 2.21 Å [MnO₆ octahedron]", "C": "3 O at 1.29 Å", "O": "1 C at 1.29 Å, 1 Mg at 2.09 Å and 1 Mn at 2.21 Å"}, "shortest_distances_of_other_pairs_Å": {"Mg–Mn": 3.73}, "lowest_mixture_of_other_formulas": [{"formula": "MgCO3", "space_group": "R-3c", "share_of_atoms": 0.5, "formation_energy_eV_per_atom": -2.3, "structure_is_from": "the Materials Project"}, {"formula": "MnCO3", "space_group": "R-3c", "share_of_atoms": 0.5, "formation_energy_eV_per_atom": -1.855, "structure_is_from": "the Materials Project"}], "energy_above_that_mixture_meV_per_atom": -1}, "structure": {"cell": {"a": 4.71, "c": 15.28}, "sites": [["Mg", "3a", 0, 0, 0], ["Mn", "3b", 0, 0, 0.5], ["C", "6c", 0, 0, 0.2529], ["O", "18f", 0.0135, 0.2793, 0.7474]], "relaxed_in": "r²SCAN+U (U = 1.7 eV on Mn)", "before_relaxation": {"source": "a calculated one from the Materials Project", "space_group": "R-3", "cell": {"a": 4.769, "c": 15.531}, "sites": [["Mg", "3a", 0, 0, 0], ["Mn", "3b", 0, 0, 0.5], ["C", "6c", 0, 0, 0.2526], ["O", "18f", 0.0134, 0.2786, 0.7477]]}}, "notes_on_the_results": {"notes": ["The lowest orders that were compared lie within 1 meV per magnetic atom of each other, so in this method the crystal would order only below about 10 K, if at all, unless other pairs of spins couple more strongly.", "Through its 6 O, Mg shares corners with 6 Mn and 6 C. Through its 6 O, Mn shares corners with 6 Mg and 6 C. Through its 3 O, C shares corners with 3 Mg and 3 Mn.", "The formation energy is relative to hcp Mg, Mn's fitted energy, graphite and O₂'s fitted energy.", "Occupations of the d shells' natural orbitals, out of 1 for each spin, with U = 1.7 eV on Mn: Mn, majority 1.00 × 3, 0.99 × 2 and minority 0.08 × 2, 0.02, 0.01 × 2."]}, "run_times": {"relaxation_and_ground_state": ["r²SCAN+U single point, 7 runs (spin-polarised): from 5 s (10 atoms, 81 k-points, light settings) to 16 s (10 atoms, 432 k-points) on 4 vCPUs (AMD EPYC), summing to 56 s.", "r²SCAN+U single point, 4 runs (spin-polarised): from 7 s (20 atoms, 54 k-points, light settings) to 22 s (20 atoms, 256 k-points) on 16 vCPUs (AMD EPYC), summing to 44 s.", "r²SCAN+U relaxation (10 atoms, 100 k-points, spin-polarised, 6 steps): 7 s on 16 vCPUs (AMD EPYC).", "r²SCAN+U single point with band energies, 2 runs (20 atoms, 256 k-points, spin-polarised): 21 s (bands at 45 k-points) and 37 s (bands at 186 k-points) on 16 vCPUs (AMD EPYC).", "Together these used 33 vCPU-minutes."]}}